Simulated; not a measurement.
{"formula": "CsHSO4", "space_group": "P2_1/c", "property": "large polarons", "method": {"name": "r²SCAN, by Fröhlich's model and Feynman's solution of it, from the band masses, the Born charges and the vibrations at Γ", "program": "dft", "known_error": "In our tests on six simple semiconductors and halides, the electrons' coupling lay within 20% of the value that follows from measurements in five (listed by Devreese, arXiv:cond-mat/0004497) and was half of it in CuCl (whose measured phonon we took from memory), and holes, edges of d or f bands and compounds of Pb, Bi or Po weren't tested."}, "notes": ["Masses are in electron masses, at the polar phonons' energy from each band edge, and α is the Fröhlich coupling. The model leaves out short-range forces, which can trap a carrier whatever its α.", "The remaining notes are on the crystal's structure and ground state.", "The gap in r²SCAN is typically 20 to 30% too narrow, by our tests."], "caution": "Some of these results are doubtful; see the notes after them.", "structure": {"cell": {"a": 7.783, "b": 8.172, "c": 7.732, "beta": 110.61}, "sites": [["Cs", "4e", 0.2147, 0.1292, 0.2088], ["H", "4e", 0.3701, 0.7049, 0.9529], ["S", "4e", 0.2479, 0.6316, 0.2216], ["O", "4e", 0.1025, 0.7507, 0.142], ["O", "4e", 0.1951, 0.0014, 0.8167], ["O", "4e", 0.3323, 0.5729, 0.0901], ["O", "4e", 0.4134, 0.727, 0.368]], "relaxed_in": "r²SCAN", "starting_structure": "a measured one from the Crystallography Open Database"}, "values": {"electron_frohlich_coupling": 4.33, "electron_polaron_binding_meV": 145, "electron_polaron_mass_m_e": 1.4, "hole_frohlich_coupling": 27.9, "hole_polaron_binding_meV": null, "hole_polaron_mass_m_e": null, "mean_longitudinal_polar_phonon_meV": 31}, "ground_state": {"method": "r²SCAN", "program": "dft", "energy_above_hull_meV_per_atom": 0, "magnetic_order": "none"}, "notes_on_the_results": {"notes": ["ε∞ is 2.27 and ε₀ is 5.51, and 1/ε∞ − 1/ε₀, as a mean over directions, is 0.258. The longitudinal polar modes that screen most lie between 13 and 158 meV. One mean stands for them only roughly.", "Electrons, at Γ: the conductivity mass is 0.49, and α uses ⟨√m⟩² = 0.49. Summed over the polar modes, α is 4.33, and with a mean phonon of 31 meV the length √(ħ/2mω) is 15.6 Å. The polaron is bound by 145 meV, and its mass is 1.4.", "Holes, at Γ: the conductivity mass is 18, and α uses ⟨√m⟩² = 20, over 2 bands. Summed over the polar modes, α is 27.85, and with a mean phonon of 31 meV the length √(ħ/2mω) is 2.4 Å. The polaron is bound by 2660 meV, and its mass is 370000. With the band's anisotropy, the coupling is taken to add to the polaron's mass as α = 32.46 would in a round band. The bands' mixing, which is left out, would make the polaron heavier. By direction and band, the masses run from about 6.0 to 67 or more, so one mass stands for them only roughly. The polaron's binding and mass count as no value, since so strongly coupled a carrier may well trap itself and hop, which a large polaron's model doesn't describe."]}, "run_times": {"this_property": ["r²SCAN DFPT Γ-point phonons, permittivity and Born charges with their ground state (28 atoms, 3×3×3 k-mesh, further k-points of its own for the field's response): 63 s on 16 vCPUs (AMD EPYC).", "r²SCAN single point with band energies (28 atoms, 3×3×3 k-mesh, bands at 105 k-points): 23 s on 16 vCPUs (AMD EPYC).", "Together these used 23 vCPU-minutes."]}}